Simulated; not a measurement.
{"formula": "Tl2U2S5", "space_group": "Cmce", "property": "band gap", "method": {"name": "HSE06, without phonons or spin–orbit coupling", "program": "dft", "known_error": "We have no test on such magnets, and in our tests on four magnetic dioxides of actinides HSE06 missed the measured gap by 0.3 eV on average."}, "notes": ["Whether the gap is direct is judged in the zone of the magnetic cell, which is twice as large as the crystal's primitive cell and folds its bands.", "Spin–orbit coupling, which is left out, splits a partly filled f shell, and may change this gap markedly.", "The remaining notes are on the crystal's structure and ground state.", "A partly filled 5f shell has several states in r²SCAN, and a calculation can end in one that is up to 0.1 eV per atom above the lowest, with another gap and another ranking of the magnetic orders.", "The ground state's moments on uranium are the spins alone, without the orbital moments that spin–orbit coupling brings. The real moments on uranium, and their order, may be quite different, or they may vanish.", "r²SCAN puts the filled 5f levels of uranium too high and the empty ones too low, so the real gap may be much wider than r²SCAN's.", "r²SCAN+rVV10 can choose the wrong magnetic order, or give one to a crystal that really has none."], "caution": "The crystal's structure or ground state is in some doubt; see the notes after the results.", "structure": {"cell": {"a": 15.455, "b": 7.621, "c": 7.622}, "sites": [["Tl", "8d", 0.203, 0, 0], ["U", "8f", 0, 0.1622, 0.3377], ["S", "4a", 0, 0, 0], ["S", "16g", 0.1107, 0.1455, 0.6452]], "relaxed_in": "r²SCAN+rVV10", "starting_structure": "a calculated one from the Alexandria database"}, "values": {"band_gap_eV": 1.77, "gap_type": "direct", "least_direct_gap_eV": 1.77, "band_gap_with_spin_orbit_eV": null}, "ground_state": {"method": "r²SCAN+rVV10", "program": "dft", "energy_above_hull_meV_per_atom": 18, "band_gap_eV": 0.68, "band_gap_with_spin_orbit_eV": 0.53, "magnetic_order": "antiferromagnetic"}, "notes_on_the_results": {"notes": ["HSE06 with spin–orbit coupling isn't set up here for magnets. The change that the coupling makes in r²SCAN+rVV10 would leave a gap of 1.61 eV, but what it does to this partly filled shell there needn't hold in HSE06.", "The remaining notes are on the crystal's structure and ground state.", "The ground state's band edges weren't searched for again with spin–orbit coupling, so its gap with that may be too wide."]}, "run_times": {"this_property": ["HSE06 single point with band energies, 2 runs (36 atoms, 8 k-points, bands at 4 k-points, spin-polarised): 21 to 36 min each on 32 vCPUs (Intel Xeon).", "PBEsol+U single point, with its SCF unconverged (36 atoms, 4 k-points, spin-polarised): 3.2 min on 4 vCPUs (Intel Xeon).", "PBEsol+U single point, 2 runs (36 atoms, 4 k-points, spin-polarised): 81 s to 4.8 min each on 4 vCPUs (Intel Xeon).", "PBEsol+U search for the lowest filling of the orbitals (36 atoms, 4 k-points, spin-polarised, light settings): 18 min on 4 vCPUs (Intel Xeon).", "Together these used 32 vCPU-hours."]}}